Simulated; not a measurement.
{"material": "amorphous Zn₆₅Ga₃₅ oxide", "nominal_atomic_percent": {"Ga": 16.09, "O": 54.02, "Zn": 29.89}, "how_its_cells_were_made": "The learned potential PET-MAD-S 1.6 cooled 6 melts of about 100 atoms (starting temperature 2800 to 3100 K) at 62 to 200 K/ps, with its pressure corrected to DFT's, to 45% of their starting temperature, and then to 300 K in a few ps. VASP, in r²SCAN+rVV10 without spin, then relaxed each glass's atoms and volume at 0 K. Springs kept the hot anions from pairing. So fast a quench leaves more disorder than a real glass has, and the composition may really crystallise or unmix.", "cell": "Number 3 of 6. One cell's values scatter about the glass's.", "atoms_in_the_cell": {"Ga": 16, "O": 54, "Zn": 30}, "structure": {"method": "A learned potential's quench, last relaxed in r²SCAN+rVV10 by our DFT code.", "cubic_cell_side_angstrom": 10.711, "positions_angstrom": {"Ga": [[0.7, 9.87, 6.34], [3.13, 2.66, 3.44], [8.71, 0.39, 9.87], [2.34, 5.58, 1.04], [9.81, 7.91, 9.67], [7.07, 8.39, 0.3], [4.11, 5.62, 3.56], [2.87, 10.45, 4.16], [3.44, 9.85, 7.22], [8.96, 5.9, 4.88], [7.81, 8.76, 3.62], [0.34, 2.22, 1.53], [2.46, 4.6, 8.92], [2.4, 8.23, 2.25], [0.87, 10.67, 10.12], [5.0, 8.06, 4.67]], "O": [[10.65, 5.63, 5.47], [8.35, 7.62, 4.98], [7.06, 3.38, 8.89], [10.14, 2.22, 3.14], [4.54, 3.77, 3.73], [7.51, 7.87, 1.99], [6.69, 8.94, 7.36], [7.51, 2.67, 3.28], [7.54, 0.72, 8.52], [9.73, 3.35, 0.73], [9.67, 9.77, 6.67], [1.84, 3.0, 4.76], [2.13, 2.41, 1.91], [9.74, 6.57, 0.19], [2.91, 5.35, 5.03], [2.71, 7.46, 0.57], [8.56, 9.22, 10.21], [2.08, 3.13, 7.85], [5.75, 9.71, 10.62], [10.33, 1.03, 9.22], [8.89, 10.17, 3.31], [6.92, 1.31, 5.88], [5.86, 6.24, 3.97], [4.0, 5.33, 1.71], [9.49, 7.13, 8.05], [4.12, 4.81, 9.61], [3.55, 7.53, 3.53], [3.86, 8.57, 8.55], [7.91, 4.63, 5.72], [5.01, 3.65, 6.73], [3.96, 1.19, 4.19], [5.91, 7.14, 10.3], [9.99, 4.3, 8.39], [2.58, 0.56, 10.11], [2.89, 10.02, 2.36], [8.95, 5.61, 3.04], [6.14, 9.37, 4.06], [9.71, 2.06, 6.22], [4.61, 0.62, 7.84], [1.83, 8.45, 6.68], [6.66, 5.89, 7.69], [7.89, 1.23, 0.63], [4.7, 7.03, 6.19], [0.19, 0.39, 1.11], [4.87, 1.87, 1.38], [6.81, 4.47, 1.19], [1.13, 5.44, 2.41], [0.61, 8.23, 2.6], [3.99, 9.64, 5.44], [0.66, 8.91, 9.63], [1.48, 4.64, 10.45], [1.91, 0.24, 7.28], [1.05, 10.59, 4.57], [1.94, 6.09, 7.95]], "Zn": [[6.03, 0.68, 0.68], [7.77, 3.18, 10.65], [5.83, 3.19, 2.43], [2.73, 6.85, 6.16], [5.58, 0.34, 4.97], [5.33, 5.41, 0.31], [8.5, 0.52, 6.78], [8.98, 3.78, 2.54], [8.42, 1.11, 2.6], [7.08, 6.0, 2.44], [8.01, 2.78, 5.19], [3.2, 3.62, 6.1], [6.04, 10.18, 8.62], [0.31, 1.8, 4.84], [8.4, 8.27, 6.88], [10.67, 2.54, 7.88], [0.07, 5.85, 7.36], [5.96, 5.34, 5.84], [1.98, 7.9, 8.68], [5.6, 7.47, 7.92], [6.1, 2.07, 7.53], [0.03, 10.01, 2.79], [2.94, 1.51, 8.46], [10.26, 4.83, 10.27], [4.27, 8.29, 10.46], [1.18, 4.88, 4.23], [8.2, 4.75, 7.83], [10.33, 6.69, 2.04], [3.21, 0.9, 1.16], [5.52, 4.52, 8.44]]}}, "density": {"method": "The volume that VASP's r²SCAN+rVV10 gave after the learned potential's quench.", "known_error": "It was 4% from the measured density (root mean square) in 45 oxide glasses and dense films.", "g_per_cm3": 5.33}, "thermal_conductivity": {"method": "Calculated by the harmonic theory of Allen and Feldman, in r²SCAN+rVV10 without spin, by our plane-wave PAW DFT code. That relaxed the cell's atoms again at its volume, to 0.003 eV/Å, and found its force constants by perturbation theory, at 500 eV and Γ. They were interpolated to 4×4×4 wavevectors, with the long-ranged forces of the Born charges. A mode's diffusivity sums its couplings to the others by the heat flux, and we gave that sum's delta function a Gaussian's standard deviation of 0.95 meV, which is four spacings of the lower half of the modes. The modes have Bose–Einstein statistics, and the structure is frozen at every temperature. Anharmonicity, the long free paths of sound waves, any electrons' heat and a film's interfaces are left out.", "known_error": "It usually reads low, and it failed its check on films. For about 55 bulk oxide glasses at room temperature, it gave a median 0.8 of the measured value, and 0.65 to 1.1 for eight in ten. About a quarter of those were measured as diffusivities, which we multiplied by our own heat capacities. For 19 oxide and nitride films the median was 0.8 too, but that range was 0.5 to 1.6, and it predicted the changes between one laboratory's films no better than assuming none. In–Zn and In–Ga–Zn oxides read 0.45 to 0.75, and no oxide of Hf or Zr could be checked. Other temperatures are nearly unchecked, and the cold values can be much lower still, as Si₃N₄'s was at 100 K.", "at_300_k_w_per_m_k": 0.794, "along_x_y_and_z_at_300_k_w_per_m_k": [0.834, 0.798, 0.749], "by_temperature_w_per_m_k": {"100 K": 0.489, "150 K": 0.618, "200 K": 0.7, "250 K": 0.755, "300 K": 0.794, "400 K": 0.84, "500 K": 0.866, "600 K": 0.881}}, "dielectric_response": {"method": "Perturbation theory in r²SCAN+rVV10 by our DFT code, on a shifted 2×2×2 mesh, with the ions' part from the harmonic modes at Γ. One soft mode can dominate that part in a cell.", "known_error": "These weren't themselves checked against measurements. In 356 oxide cells both constants were a median 2% above those of a method in VASP, whose static constant erred by about 25% against measured oxides. That one was 1.6 to 1.8 times too high for five of nine films with much La or Zr, and only 0.4 to 0.6 of the four highest measured constants, those of Nb₂O₅, SrTa₂O₆, LaLuO₃ and a bismuth borate.", "electronic_dielectric_constant": 3.9, "static_dielectric_constant": 11.5, "mean_born_charges_e": {"Ga": 2.82, "O": -2.01, "Zn": 2.1}}, "notes_on_the_results": {"remarks": ["1 of the 6 melts showed Bragg peaks at first, and ended amorphous only when cooled again, faster."]}, "run_times": ["r²SCAN+rVV10 relaxation, perturbation theory with a field and Allen–Feldman sums in our DFT code (100 atoms): 540 s on 16 vCPUs (AMD EPYC)."]}